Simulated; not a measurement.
{"formula": "Ba3CaTa2O9", "space_group": "P-3m1", "property": "refractive index and optical absorption", "method": {"name": "r²SCAN by independent particles, moved to HSE06's gap, without excitons, local fields, phonons or spin–orbit coupling", "program": "dft", "known_error": "In our tests on 54 crystals with direct gaps over 1.2 eV, it missed the refractive index measured below the gap by 3% on average, while Abbe numbers were about a quarter too high, and absorption near the edge was often only half the measured."}, "notes": ["The onsets share the error of HSE06's gap. In our tests on 35 oxides of early transition metals to which it gave over 4 eV, HSE06's gap was always wider than the measured one, mostly an edge of absorption, by 1.0 eV on average.", "The remaining notes are on the crystal's structure and ground state.", "In a wide-gap oxide of Ti, V, Nb, Ta, Mo or W, the gap in r²SCAN is typically 0 to 15% below the measured edge of absorption, by our tests."], "caution": "Some of these results are doubtful; see the notes after them.", "values": {"refractive_index_at_long_wavelengths": 2.01, "electronic_permittivity": 4.05, "refractive_index_at_589_nm": 2.05, "refractive_index_at_589_nm_by_polarisation": {"across c": 2.06, "along c": 2.04}, "birefringence_at_long_wavelengths": 0.02, "birefringence_at_589_nm": 0.022, "abbe_number": 36, "onset_of_direct_absorption_at_1_per_μm_eV": 5.21, "onset_above_band_gap_eV": 0.36, "onset_of_direct_absorption_at_10_per_μm_eV": 5.54, "direct_absorption_at_589_nm_per_μm": 0, "efficiency_of_an_ideal_solar_cell_0.5_μm_thick_by_direct_absorption_percent": 0.0}, "structure": {"cell": {"a": 5.908, "c": 7.298}, "sites": [["Ba", "1a", 0, 0, 0], ["Ba", "2d", "1/3", "2/3", 0.3324], ["Ca", "1b", 0, 0, 0.5], ["Ta", "2d", "1/3", "2/3", 0.8316], ["O", "3e", 0.5, 0, 0], ["O", "6i", 0.1772, 0.8228, 0.687]], "relaxed_in": "r²SCAN", "starting_structure": "a calculated one from the Materials Project"}, "ground_state": {"method": "r²SCAN", "program": "dft", "energy_above_hull_meV_per_atom": 0, "magnetic_order": "none"}, "notes_on_the_results": {"notes": ["Every transition is moved up by 1.01 eV, which makes the least direct gap 5.02 eV, as in HSE06. The band gap in HSE06 is 4.85 eV, and without phonons nothing is absorbed between the two.", "The transition across r²SCAN's least direct gap, at Γ, is weak: its Kane energy 2|p|²/m is 0.14 eV, as a mean over polarisations (0.21 across c and 0.00 along c). That is summed over the 3 transitions within about 0.03 eV of the lowest. The first transition at that point whose mean Kane energy is 1 eV or more lies 0.14 eV higher.", "The polarisations' onsets lie close together: their spread, from where one reaches 1 per μm to where all do, is 0.05 eV.", "Up to 12 eV, the mean ε₂, smoothed, has peaks of 6.1 at 7.3 eV, 4.7 at 9.2 eV and 5.1 at 11.3 eV.", "Spin–orbit coupling, which is left out, narrows the least direct gap by 0.09 eV, and may move the onsets by as much."]}, "run_times": {"this_property": ["HSE06 single point with band energies (15 atoms, 36 k-points, bands at 2 k-points): 12 s on 16 vCPUs (AMD EPYC).", "r²SCAN single point with independent-particle optics, 2 runs (15 atoms, 100 k-points): 13 s (1 k-point for the optics, 57 empty bands) and 10 min (77 empty bands) on 4 vCPUs (AMD EPYC).", "Together these used 45 vCPU-minutes."]}}